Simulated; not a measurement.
{"material": "KTa₀.₅Sb₀.₅O₃/PbHf₀.₅Ti₀.₅O₃ on SrTiO₃(001)", "family": "junctions of perovskite oxides", "design": {"substrate": "SrTiO3", "face": "001", "first": "KTa0.5Sb0.5O3", "second": "PbHf0.5Ti0.5O3"}, "junction": "KTa₀.₅Sb₀.₅O₃/PbHf₀.₅Ti₀.₅O₃ on SrTiO₃(001)", "structure": "perovskite", "substrate": "SrTiO₃", "face": "(001)", "method": {"program": "dft", "version": "0.2.0 for most permittivities and relaxations of superlattices", "settings": "PAW at 520 eV. Each layer is relaxed in r²SCAN as a strained bulk crystal. Its band edges are those of a dielectric-dependent hybrid, which is PBE0 with its share of exact exchange set once to the inverse of the layer's electronic permittivity in r²SCAN. r²SCAN adds the shifts from a finer k-mesh and from spin–orbit coupling. The potentials at the atoms of an r²SCAN superlattice line up the two layers, whose middles are held while the interfaces relax, and the barriers are the mean of its two interfaces'."}, "check_against_measurements": {"summary": "The barrier for holes was compared with five measured junctions (Schafranek et al., 2011; Treske et al., 2015; Baniecki et al., 2017; Kim et al., 2019; Hoffmann et al., 2026), which are too few for a verdict. Two of the five are photoemission values that their authors think 0.3 and 0.4 eV too small, and two more junctions were left out since laboratories disagree. Its mean error was 0.58 eV in a value, more than the measured values' mean size of 0.34 eV, and 0.43 eV in a change between two junctions, which beats predicting no change (0.73 eV) only through one of the five. Two barriers calculated as 1.1 eV were measured as 0.16 and 0.30 eV, and one calculated as −0.54 eV as 0.15 eV. HSE06, which hadn't been chosen beforehand, did better on the same five, with 0.37 eV in a value and 0.16 eV in a change. The barrier for electrons did worse than predicting no change, with a mean error of 1.2 eV on six junctions, whose values were derived from valence offsets and gaps, or from tunnelling fits that their authors call underestimates (Kim et al., 2017 and 2019; Cho et al., 2021). Alloys and the gaps are unchecked.", "properties": {"barrier for holes": {"bar": "missed, with too few cases, an error in a change of 0.43 eV, against a bar of 0.35 and 0.73 for predicting no change, and an error in a value of 0.58 eV, against a bar of 0.17", "least_change_taken_as_resolved": "0.75 eV"}}, "failed": {"barrier for electrons": "an error in a change of 0.83 eV, against a bar of 0.13 and 0.27 for predicting no change"}}, "warnings": "An alloy is one small ordered cell, the interfaces are undoped, and the atoms don't vibrate. Whether a layer could be grown, or would relax its strain, separate or take another structure, is untested. Each bulk layer keeps a centre of inversion, so a ferroelectric is calculated unpolarised. The superlattice's free planes can polarise. In five junctions with a titanate, barring their moves in the plane changed the r²SCAN line-up by up to 0.05 eV. Relaxed in the DFT code's r²SCAN, eleven alloys' lattice constants lay from 0.1% below to 0.8% above the interpolated ones, so an alloy's strains can be out by that much. Two B cations in equal amounts are in rock-salt order, whose gap may be far from a random alloy's. The layers share an AO plane at one interface and a BO₂ plane at the other, and the barriers are the mean of the two. Those planes leave no charge even where the cations' valences differ, so any electron gas is left out.", "definitions": "The barrier for electrons is the second layer's conduction edge less the first's, and that for holes is the first's valence edge less the second's. Of the four methods, the last is the result, and the only one that the check against measurements speaks of. The substrate only sets the lattice in the plane. Strain is positive under tension, against a lattice that in an alloy is interpolated linearly between calculated ones.", "barriers_from_the_first_layer_into_the_second_eV": {"r²SCAN": {"electrons": -0.473, "holes": -0.827}, "HSE06": {"electrons": -0.413, "holes": -1.214}, "dielectric-dependent hybrid": {"electrons": -0.684, "holes": -1.634}, "that hybrid with spin–orbit coupling": {"electrons": -0.796, "holes": -1.623}}, "calculated_alignment": "straddling (type I)", "layers": [{"material": "KTa₀.₅Sb₀.₅O₃", "is_an_ordered_model_of_an_alloy": true, "strains_along_the_cell_vectors_in_the_plane_percent": [-1.8, -1.8], "principal_strains_in_the_plane_percent": [-1.8, -1.8], "strain_along_the_growth_percent": 0.59, "mean_bonds_A": {"Ta–O": 1.97, "Sb–O": 1.967}, "mean_B_O_B_angles_degrees": {"in the plane": 179.9, "across the plane": 180.0}, "electronic_permittivity_r2scan": 4.12, "share_of_exact_exchange": 0.243, "orbitals_of_the_edges_r2scan": {"valence": {"O 2p": 1.0}, "conduction": {"O 2s": 0.214, "O 2p": 0.133, "Ta 6s": 0.01, "Ta 5d": 0.263, "Sb 5s": 0.378}}, "gap_eV": {"r²SCAN": 3.715, "HSE06": 4.808, "dielectric-dependent hybrid": 5.498, "that hybrid with spin–orbit coupling": 5.484}, "structure_before_relaxing_A": {"symbols": ["O", "O", "O", "O", "O", "O", "O", "O", "O", "O", "O", "O", "Ta", "Sb", "Sb", "Ta", "K", "K", "K", "K"], "cell": [[5.524, 0.0, 0.0], [0.0, 5.524, 0.0], [0.0, 0.0, 8.040941]], "positions": [[1.2429, 1.5191, -0.201048], [4.0049, 1.2429, 0.201048], [1.5191, 4.2811, -0.201048], [4.2811, 4.0049, 0.201048], [0.276167, 0.0, 2.010235], [2.485833, 2.762, 2.010235], [1.2429, 1.5191, 4.221518], [4.0049, 1.2429, 3.819423], [1.5191, 4.2811, 4.221518], [4.2811, 4.0049, 3.819423], [-0.276167, 0.0, 6.030706], [3.038167, 2.762, 6.030706], [0.0, 0.0, 0.0], [2.762, 2.762, 0.0], [0.0, 0.0, 4.020471], [2.762, 2.762, 4.020471], [2.762, 0.0, 2.010235], [0.0, 2.762, 2.010235], [2.762, 0.0, 6.030706], [0.0, 2.762, 6.030706]]}, "structure_after_relaxing_A": {"symbols": ["O", "O", "O", "O", "O", "O", "O", "O", "O", "O", "O", "O", "Ta", "Sb", "Sb", "Ta", "K", "K", "K", "K"], "cell": [[5.524, 0.0, 0.0], [0.0, 5.524, 0.0], [-0.000206, 0.0, 8.000584]], "positions": [[1.382159, 1.383961, 8.000215], [4.140122, 1.382276, 0.000379], [1.383673, 4.141724, 8.000205], [4.141635, 4.140039, 0.000369], [0.000403, -1.2e-05, 1.998149], [2.761494, 2.761988, 2.002143], [1.378019, 1.379724, 4.000671], [4.144262, 1.378039, 3.999923], [1.379532, 4.145961, 4.000661], [4.145775, 4.144276, 3.999913], [5.523391, 1.2e-05, 6.002435], [2.7623, 2.762012, 5.998441], [0.0, -0.0, 0.0], [2.762, 2.762, 0.0], [-0.000103, -0.0, 4.000292], [2.761897, 2.762, 4.000292], [2.762017, 2.9e-05, 2.000142], [-0.00012, 2.762029, 2.00015], [2.761777, -2.9e-05, 6.000442], [-8.6e-05, 2.761971, 6.000434]]}}, {"material": "PbHf₀.₅Ti₀.₅O₃", "is_an_ordered_model_of_an_alloy": true, "strains_along_the_cell_vectors_in_the_plane_percent": [-2.9, -2.9], "principal_strains_in_the_plane_percent": [-2.9, -2.9], "strain_along_the_growth_percent": 2.96, "mean_bonds_A": {"Hf–O": 2.069, "Ti–O": 1.961}, "mean_B_O_B_angles_degrees": {"in the plane": 158.9, "across the plane": 178.0}, "electronic_permittivity_r2scan": 6.66, "share_of_exact_exchange": 0.15, "orbitals_of_the_edges_r2scan": {"valence": {"O 2p": 0.739, "Pb 6s": 0.255}, "conduction": {"O 2p": 0.021, "Hf 5d": 0.175, "Ti 3d": 0.781, "Pb 6p": 0.023}}, "gap_eV": {"r²SCAN": 2.415, "HSE06": 3.181, "dielectric-dependent hybrid": 3.18, "that hybrid with spin–orbit coupling": 3.064}, "structure_before_relaxing_A": {"symbols": ["O", "O", "O", "O", "O", "O", "O", "O", "O", "O", "O", "O", "Hf", "Ti", "Ti", "Hf", "Pb", "Pb", "Pb", "Pb"], "cell": [[5.524, 0.0, 0.0], [0.0, 5.524, 0.0], [0.0, 0.0, 8.189349]], "positions": [[1.2429, 1.5191, -0.20472], [4.0049, 1.2429, 0.20472], [1.5191, 4.2811, -0.20472], [4.2811, 4.0049, 0.20472], [0.276219, 0.0, 2.047337], [2.485781, 2.762, 2.047337], [1.5191, 1.2429, 4.299395], [4.2811, 1.5191, 3.889955], [1.2429, 4.0049, 4.299395], [4.0049, 4.2811, 3.889955], [-0.276219, 0.0, 6.142012], [3.038219, 2.762, 6.142012], [0.0, 0.0, 0.0], [2.762, 2.762, 0.0], [0.0, 0.0, 4.094675], [2.762, 2.762, 4.094675], [2.762, 0.0, 2.047337], [0.0, 2.762, 2.047337], [2.762, 0.0, 6.142012], [0.0, 2.762, 6.142012]]}, "structure_after_relaxing_A": {"symbols": ["O", "O", "O", "O", "O", "O", "O", "O", "O", "O", "O", "O", "Hf", "Ti", "Ti", "Hf", "Pb", "Pb", "Pb", "Pb"], "cell": [[5.524, 0.0, 0.0], [0.0, 5.524, 0.0], [0.006979, -0.01262, 8.284494]], "positions": [[1.17439, 1.667863, 8.269839], [3.843484, 1.167392, 0.021869], [1.687495, 4.343988, 8.262625], [4.356589, 3.843517, 0.014655], [0.036178, -0.013268, 2.112783], [2.729311, 2.768958, 2.029464], [1.598079, 1.075207, 4.156902], [4.446006, 1.588298, 4.120378], [1.084974, 3.923082, 4.164116], [3.9329, 4.436173, 4.127592], [5.494801, 0.000648, 6.171711], [2.801668, 2.742422, 6.25503], [-0.0, 0.0, -0.0], [2.762, 2.762, 0.0], [0.00349, -0.00631, 4.142247], [2.76549, 2.75569, 4.142247], [2.75272, -0.00835, 2.071762], [0.012769, 2.76404, 2.070486], [2.778259, -0.00427, 6.212733], [-0.00579, 2.74734, 6.214009]]}}], "superlattice": {"thicknesses_A": {"KTa₀.₅Sb₀.₅O₃": 22.0, "PbHf₀.₅Ti₀.₅O₃": 26.9}, "atoms_held": [1, 3, 6, 8, 11, 14, 17, 20, 23, 26, 29, 31, 34, 36, 39, 42, 45, 48, 51, 53, 56, 59, 63, 66, 70, 73, 76, 79, 82, 85, 89, 92, 95, 98, 102, 105, 108, 111, 115, 118], "structure_before_relaxing_A": {"symbols": ["O", "O", "O", "O", "O", "O", "O", "O", "O", "O", "O", "O", "O", "O", "O", "O", "O", "O", "O", "O", "O", "O", "O", "O", "O", "O", "O", "O", "O", "O", "O", "O", "O", "Ta", "Ta", "Ta", "Sb", "Sb", "Sb", "Sb", "Sb", "Ta", "Ta", "Ta", "K", "K", "K", "K", "K", "K", "K", "K", "K", "K", "K", "O", "O", "O", "O", "O", "O", "O", "O", "O", "O", "O", "O", "O", "O", "O", "O", "O", "O", "O", "O", "O", "O", "O", "O", "O", "O", "O", "O", "O", "O", "O", "O", "O", "O", "O", "O", "O", "O", "O", "Hf", "Hf", "Hf", "Ti", "Ti", "Ti", "Ti", "Ti", "Ti", "Ti", "Hf", "Hf", "Hf", "Pb", "Pb", "Pb", "Pb", "Pb", "Pb", "Pb", "Pb", "Pb", "Pb", "Pb", "Pb", "Pb"], "cell": [[5.524, 0.0, 0.0], [0.0, 5.524, 0.0], [0.022115, -0.041015, 48.926212]], "positions": [[1.40448, 1.342946, 48.925842], [1.382159, 1.383961, 8.000215], [1.381953, 1.383961, 16.000799], [4.139916, 1.382276, 8.000963], [4.13971, 1.382276, 16.001547], [1.405994, 4.100709, 48.925833], [1.383673, 4.141724, 8.000205], [1.383467, 4.141724, 16.000789], [4.141429, 4.140039, 8.000953], [4.141223, 4.140039, 16.001537], [5.524403, -1.2e-05, 1.998149], [5.524197, -1.2e-05, 9.998733], [5.523991, -1.2e-05, 17.999317], [2.761494, 2.761988, 2.002143], [2.761288, 2.761988, 10.002727], [2.761082, 2.761988, 18.003311], [1.378019, 1.379724, 4.000671], [1.377813, 1.379724, 12.001255], [1.377607, 1.379724, 20.001839], [4.144262, 1.378039, 3.999923], [4.144056, 1.378039, 12.000507], [4.14385, 1.378039, 20.001091], [1.379532, 4.145961, 4.000661], [1.379326, 4.145961, 12.001245], [1.37912, 4.145961, 20.001829], [4.145775, 4.144276, 3.999913], [4.145569, 4.144276, 12.000497], [4.145363, 4.144276, 20.001081], [5.523391, 1.2e-05, 6.002435], [5.523185, 1.2e-05, 14.003019], [2.7623, 2.762012, 5.998441], [2.762094, 2.762012, 13.999025], [2.761888, 2.762012, 21.999609], [-0.0, 0.0, 0.0], [5.523794, 0.0, 8.000584], [5.523588, 0.0, 16.001168], [2.761794, 2.762, 8.000584], [2.761588, 2.762, 16.001168], [5.523897, 0.0, 4.000292], [5.523691, 0.0, 12.000876], [5.523485, 0.0, 20.00146], [2.761897, 2.762, 4.000292], [2.761691, 2.762, 12.000876], [2.761485, 2.762, 20.00146], [2.762017, 2.9e-05, 2.000142], [2.761811, 2.9e-05, 10.000726], [2.761605, 2.9e-05, 18.00131], [5.52388, 2.762029, 2.00015], [5.523674, 2.762029, 10.000734], [5.523468, 2.762029, 18.001318], [2.761777, -2.9e-05, 6.000442], [2.761571, -2.9e-05, 14.001026], [5.523914, 2.761971, 6.000434], [5.523708, 2.761971, 14.001018], [5.523502, 2.761971, 22.001602], [1.168589, 1.677328, 24.058074], [1.175568, 1.664708, 32.342568], [1.182547, 1.652088, 40.627062], [3.844662, 1.164237, 24.094598], [3.851641, 1.151617, 32.379092], [3.85862, 1.138997, 40.663586], [3.843484, 1.167392, 0.021869], [1.681694, 4.353453, 24.05086], [1.688673, 4.340833, 32.335354], [1.695652, 4.328213, 40.619848], [4.357767, 3.840362, 24.087384], [4.364746, 3.827742, 32.371878], [4.371725, 3.815122, 40.656372], [4.356589, 3.843517, 0.014655], [0.037356, -0.016423, 26.185512], [0.044335, 5.494957, 34.470006], [0.051314, 5.482337, 42.7545], [2.730489, 2.765803, 26.102193], [2.737468, 2.753183, 34.386687], [2.744447, 2.740563, 42.671181], [1.599257, 1.072052, 28.229631], [1.606236, 1.059432, 36.514125], [1.613215, 1.046812, 44.798619], [4.447184, 1.585143, 28.193107], [4.454163, 1.572523, 36.477601], [4.461142, 1.559903, 44.762095], [1.086152, 3.919927, 28.236845], [1.093131, 3.907307, 36.521339], [1.10011, 3.894687, 44.805833], [3.934078, 4.433018, 28.200321], [3.941057, 4.420398, 36.484815], [3.948036, 4.407778, 44.769309], [5.489, 0.010113, 21.959946], [5.495979, -0.002507, 30.24444], [5.502958, -0.015127, 38.528934], [5.509937, -0.027747, 46.813428], [2.802846, 2.739267, 30.327759], [2.809825, 2.726647, 38.612253], [2.816804, 2.714027, 46.896747], [5.525178, -0.003155, 24.072729], [5.532157, -0.015775, 32.357223], [5.539136, -0.028395, 40.641717], [2.763178, 2.758845, 24.072729], [2.770157, 2.746225, 32.357223], [2.777136, 2.733605, 40.641717], [2.762, 2.762, -0.0], [5.528668, -0.009465, 28.214976], [5.535647, -0.022085, 36.49947], [5.542626, -0.034705, 44.783964], [2.766668, 2.752535, 28.214976], [2.773647, 2.739915, 36.49947], [2.780626, 2.727295, 44.783964], [2.753898, -0.011505, 26.144491], [2.760877, -0.024125, 34.428985], [2.767856, 5.487255, 42.713479], [0.013947, 2.760885, 26.143215], [0.020926, 2.748265, 34.427709], [0.027905, 2.735645, 42.712203], [2.772458, 0.005195, 22.000968], [2.779437, -0.007425, 30.285462], [2.786416, -0.020045, 38.569956], [2.793395, -0.032665, 46.85445], [5.519388, 2.744185, 30.286738], [5.526367, 2.731565, 38.571232], [5.533346, 2.718945, 46.855726]]}, "structure_after_relaxing_A": {"symbols": ["O", "O", "O", "O", "O", "O", "O", "O", "O", "O", "O", "O", "O", "O", "O", "O", "O", "O", "O", "O", "O", "O", "O", "O", "O", "O", "O", "O", "O", "O", "O", "O", "O", "Ta", "Ta", "Ta", "Sb", "Sb", "Sb", "Sb", "Sb", "Ta", "Ta", "Ta", "K", "K", "K", "K", "K", "K", "K", "K", "K", "K", "K", "O", "O", "O", "O", "O", "O", "O", "O", "O", "O", "O", "O", "O", "O", "O", "O", "O", "O", "O", "O", "O", "O", "O", "O", "O", "O", "O", "O", "O", "O", "O", "O", "O", "O", "O", "O", "O", "O", "O", "Hf", "Hf", "Hf", "Ti", "Ti", "Ti", "Ti", "Ti", "Ti", "Ti", "Hf", "Hf", "Hf", "Pb", "Pb", "Pb", "Pb", "Pb", "Pb", "Pb", "Pb", "Pb", "Pb", "Pb", "Pb", "Pb"], "cell": [[5.524, 0.0, 0.0], [0.0, 5.524, 0.0], [0.022115, -0.041015, 48.926212]], "positions": [[1.392364, 1.357408, 48.859514], [1.382159, 1.383961, 8.000215], [1.381403, 1.382097, 15.997413], [4.139916, 1.382276, 8.000963], [4.141775, 1.381113, 15.998419], [1.420489, 4.099579, 48.854946], [1.383673, 4.141724, 8.000205], [1.382422, 4.141945, 15.996864], [4.141429, 4.140039, 8.000953], [4.142765, 4.14093, 15.998277], [5.521594, -0.002136, 1.982006], [5.524197, -1.2e-05, 9.998733], [5.525835, -0.001487, 17.999289], [2.759808, 2.765586, 1.982689], [2.761288, 2.761988, 10.002727], [2.760967, 2.761621, 17.997968], [1.37591, 1.380894, 3.980888], [1.377813, 1.379724, 12.001255], [1.391899, 1.364458, 20.006029], [4.142913, 1.37875, 3.98036], [4.144056, 1.378039, 12.000507], [4.151103, 1.382095, 19.997526], [1.378244, 4.147917, 3.982945], [1.379326, 4.145961, 12.001245], [1.374339, 4.13871, 20.004015], [4.145073, 4.145604, 3.982482], [4.145569, 4.144276, 12.000497], [4.133027, 4.156713, 20.003576], [5.522773, 0.001054, 5.995635], [5.523185, 1.2e-05, 14.003019], [2.761476, 2.762218, 5.996055], [2.762094, 2.762012, 13.999025], [2.767097, 2.754928, 21.998213], [-0.001311, 0.01759, 0.0034], [5.523794, 0.0, 8.000584], [5.524237, -0.000509, 15.993252], [2.761794, 2.762, 8.000584], [2.762085, 2.761544, 16.005234], [5.522441, 0.001441, 3.995485], [5.523691, 0.0, 12.000876], [5.525304, -0.001491, 19.988314], [2.760533, 2.764097, 3.983205], [2.761691, 2.762, 12.000876], [2.763612, 2.760377, 20.021866], [2.759776, 0.005837, 1.956371], [2.761811, 2.9e-05, 10.000726], [2.762361, -0.001104, 17.994592], [5.52312, 2.765929, 1.956309], [5.523674, 2.762029, 10.000734], [5.524672, 2.76105, 17.996824], [2.761184, 0.000895, 5.993617], [2.761571, -2.9e-05, 14.001026], [5.523015, 2.762766, 5.99365], [5.523708, 2.761971, 14.001018], [5.527877, 2.759838, 22.050068], [1.229474, 1.622404, 24.12897], [1.175568, 1.664708, 32.342568], [1.184609, 1.649388, 40.639656], [3.867182, 1.184109, 24.059398], [3.851641, 1.151617, 32.379092], [3.860639, 1.136805, 40.667001], [4.105284, 1.359594, -0.064607], [1.660784, 4.331693, 24.045159], [1.688673, 4.340833, 32.335354], [1.695327, 4.327174, 40.634648], [4.297121, 3.894988, 24.133231], [4.364746, 3.827742, 32.371878], [4.375278, 3.814523, 40.661871], [4.15165, 4.104931, -0.068801], [0.01723, -0.016009, 26.192336], [0.044335, 5.494957, 34.470006], [0.035863, 5.487645, 42.773461], [2.751341, 2.76572, 26.109644], [2.737468, 2.753183, 34.386687], [2.759963, 2.739316, 42.680014], [1.602083, 1.070064, 28.22744], [1.606236, 1.059432, 36.514125], [1.62255, 1.031915, 44.807333], [4.450931, 1.589926, 28.196625], [4.454163, 1.572523, 36.477601], [4.471589, 1.562685, 44.797744], [1.083886, 3.919581, 28.226473], [1.093131, 3.907307, 36.521339], [1.085451, 3.885187, 44.812059], [3.928843, 4.439665, 28.213302], [3.941057, 4.420398, 36.484815], [3.945156, 4.418122, 44.800826], [5.516781, 9.6e-05, 21.977868], [5.503137, -0.00249, 30.245268], [5.502958, -0.015127, 38.528934], [5.538996, -0.047736, 46.875633], [2.796987, 2.738847, 30.328292], [2.809825, 2.726647, 38.612253], [2.777269, 2.697705, 46.887473], [5.527568, -0.003677, 24.091152], [5.532157, -0.015775, 32.357223], [5.540608, -0.029416, 40.640543], [2.76421, 2.758373, 24.086961], [2.770157, 2.746225, 32.357223], [2.77884, 2.732815, 40.662536], [2.764058, 2.785948, 0.064359], [5.528261, -0.008328, 28.217998], [5.535647, -0.022085, 36.49947], [5.54386, -0.03022, 44.778353], [2.767163, 2.753832, 28.216498], [2.773647, 2.739915, 36.49947], [2.782409, 2.733208, 44.823715], [2.763535, -0.009853, 26.153445], [2.760877, -0.024125, 34.428985], [2.775741, 5.487208, 42.726764], [0.008934, 2.760744, 26.133434], [0.020926, 2.748265, 34.427709], [0.024035, 2.730711, 42.72657], [2.769769, 0.000714, 22.17089], [2.776138, -0.006236, 30.287949], [2.786416, -0.020045, 38.569956], [2.784105, 0.006633, 46.889112], [5.522116, 2.746054, 30.286201], [5.526367, 2.731565, 38.571232], [5.553808, 2.75703, 46.889414]]}}, "run_times": ["r²SCAN relaxation of a strained layer in the DFT code, 4 runs (20 atoms): 27 to 73 s each on 16 vCPUs (AMD EPYC).", "r²SCAN bands and permittivity of a strained layer in the DFT code, 2 runs (20 atoms): 71 to 169 s each on 16 vCPUs (AMD EPYC).", "r²SCAN, HSE06, dielectric-dependent hybrid and spin–orbit levels of a strained layer in the DFT code, 2 runs (20 atoms): 154 to 163 s each on 16 vCPUs (AMD EPYC).", "r²SCAN relaxation of the superlattice (120 atoms): 451 s on 16 vCPUs (Intel Xeon)."]}